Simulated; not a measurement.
{"step": "B2* → 2 B*", "face": "C54-TiSi₂(111)", "about": "Part of a survey of atoms and small clusters of C, B, Si and P, some with N or O, which a precursor or co-reactant might leave in the thermal atomic layer deposition of TiSi2 on itself. The slab was cut from the crystal at rev-vdW-DF2's lattice (a = 4.805, b = 8.267, c = 8.541 Å), and is 6.9 Å thick, with its lowest 42% of atoms held and Si outermost. In rev-vdW-DF2 it had the lowest surface energy of 26 endings of 9 low-index faces that aren't polar, each in its smallest cell, at chemical potentials midway between those of the film's equilibria with its two neighbouring solids. In rev-vdW-DF2's tests of this slab with Cl, CO and an adatom, a finer k-mesh than the energies' moved an energy of adsorption by up to 0.01 eV (1.1%), a wider cell (where the site was the same) by 0.006 eV (0.5%), and more held layers by 0.04 eV (3.5%), where the percentages are of those energies' mean size. The film is taken to be this form of the crystal, though it may grow in another, or be amorphous.", "method": "Plane-wave PAW DFT in our DFT code. rev-vdW-DF2 made the structures and vibrations, from starts that learned potentials proposed, and r²SCAN+rVV10, optB88-vdW and RPBE are single points on those structures. optB88-vdW is close kin to rev-vdW-DF2, so their agreement shows little, and RPBE has no dispersion, so it binds large fragments too weakly. A star marks what is adsorbed. Each fragment is alone in its cell on a clean face, where a film that grows is crowded and rough. Energies are electronic, with no zero-point energy unless they say so. The slab is Ti24Si48, with its lowest 30 atoms held, in a cell of 1.36 nm² by 20 Å, with a dipole correction. Its k-mesh is 2×2 shifted for structures and 3×3 for energies, which are extrapolated from a Gaussian smearing of 0.2 eV. Each energy had a search for lower electronic states. rev-vdW-DF2's also tested for a magnet, and the other methods have spin only where it found one. Wavenumbers are with the slab held still, so by the reduced mass the stretch of a bond to one of its atoms is too low, by up to about half where that atom is much the lighter. Reactants and products are each at their lowest found, and apart, from runs that aren't among those timed here. Atoms count as bonded within 1.22 times the sum of their covalent radii plus 0.1 Å, and hollows of different stacking aren't told apart.", "search": "The learned potential PET-MAD began 18 scans and 40 guesses with the bonds half made, and refined the lowest, which it also tried at 24 other places. Another learned potential climbed from 32 copies of the lowest tops. DFT tried 2 of the lowest paths, and a lower one may exist. Moves between sites and conformers are taken to be faster than the step. One calculator jumped between all these structures, which is the likely cause of any warning on its trajectory's energy.", "known_errors": ["Against 15 barriers of small molecules on Ru, Rh, Ir and NiAl, derived from measurements (three are those of functionals that match molecular beams, one of them RPBE), the mean absolute error was 0.41 eV (46% of the mean size) in rev-vdW-DF2, 0.50 (55%) in r²SCAN+rVV10, 0.35 (39%) in optB88-vdW and 0.16 (18%) in RPBE. On average rev-vdW-DF2 put the 7 from the gas 0.56 eV (77%) too low, the 5 splittings on the surface 0.29 eV (31%) too low and the 3 recombinations 0.28 eV (22%) too high. In rev-vdW-DF2, 29 differences between them of over 0.2 eV (0.87 on average) were 58% off, and 86% had the right sign. So rev-vdW-DF2 missed our pass mark (0.2 eV and 25%, with differences under 50% off and 85% right in sign). RPBE met it. Trends between faces are barely tested. No measured case had a halogen, a precursor or a large ligand, or was on Mo or a silicide.", "No measured case had B, Si, P, a bare cluster or a C–C scission, and the error in an energy of formation grows with each atom.", "A random 162 steps were searched again on PET-MAD alone, about three times as hard and from another seed. In rev-vdW-DF2 its top was over 0.1 eV lower (about 14% of a typical barrier) in 24, and that much higher in 11. Only 10 of the lower ones were converged saddles that lead to the products, and those were at most 0.5 eV lower.", "As a test of the program alone, VASP made r²SCAN+rVV10 single points on the same structures for 1099 steps of smaller fragments without spin. Its barriers differed from our DFT code's by a mean 0.004 eV (0.6% of their mean size), and by at most 0.03."], "outcome": "The top is a saddle that was converged on DFT's forces, with a negative curvature along its mode. DFT relaxations from its two sides gave the structures before and after it. Those could stop at 0.05 eV/Å, so either may be a shelf and no true minimum.", "top_above_the_reactants_eV": {"rev-vdW-DF2": 1.56, "r²SCAN+rVV10": 1.67, "optB88-vdW": 1.51, "RPBE": 1.64, "range": "0.16 eV, 10% of their mean size (0.16 eV without RPBE)"}, "reaction_energy_eV": {"rev-vdW-DF2": 0.24, "r²SCAN+rVV10": 0.2, "optB88-vdW": 0.17, "RPBE": 0.27, "range": "0.10 eV, 45% of their mean size (0.07 eV without RPBE)", "signs": "agree"}, "rates": {"about": "By transition-state theory, at kT/h over the highest in free energy of the top and the two sides, with no tunnelling, diffusion or count of equivalent paths. Where two fragments meet, a constant is per site, and is to be multiplied by both coverages. The adsorbate's atoms vibrate harmonically on a rigid slab, with imaginary modes and those under 50 cm⁻¹ raised to that, which understates the entropy of what is loosely bound.", "°C": [200, 300, 400], "forward": {"rev-vdW-DF2_zero_point_change_to_the_top_eV": -0.04, "rev-vdW-DF2_prefactor_over_the_top_at_300_°C_per_s": "8.3e+12", "log10_rate_constant_per_s": {"rev-vdW-DF2": [-3.4, -0.5, 1.5], "r²SCAN+rVV10": [-4.5, -1.5, 0.7], "optB88-vdW": [-2.8, 0.0, 1.9], "RPBE": [-4.2, -1.2, 0.9], "range": [1.7, 1.5, 1.2], "range_without_RPBE": [1.7, 1.5, 1.2]}}, "backward": {"rev-vdW-DF2_zero_point_change_to_the_top_eV": -0.05, "rev-vdW-DF2_prefactor_over_the_top_at_300_°C_per_s": "1.0e+13", "log10_rate_constant_per_s": {"rev-vdW-DF2": [-0.6, 1.9, 3.6], "r²SCAN+rVV10": [-2.2, 0.5, 2.4], "optB88-vdW": [-0.7, 1.7, 3.4], "RPBE": [-1.1, 1.4, 3.2], "range": [1.6, 1.4, 1.2], "range_without_RPBE": [1.6, 1.4, 1.2]}}}, "in_rev-vdW-DF2": {"apart": {"B2*": "B to 2 Si and 2 Ti (×2)", "B*": "B to 3 Si and 2 Ti"}, "along_the_path": {"before": {"eV_against_the_top_on_the_structures_mesh": -1.28, "parting_B1–B2_Å": 1.62, "bonded": "B to 2 Si and 3 Ti; B to 2 Si and 2 Ti"}, "top": {"eV_against_the_top_on_the_structures_mesh": 0.0, "parting_B1–B2_Å": 2.61, "bonded": "B to 2 Si and 3 Ti; B to 3 Si and 2 Ti"}, "after": {"eV_against_the_top_on_the_structures_mesh": -0.06, "parting_B1–B2_Å": 3.15, "bonded": "B to 2 Si and 3 Ti; B to 3 Si and 3 Ti"}}, "at_the_top": {"bonds_to_the_slab_Å": {"B1–Si(s)": [1.91, 2.06], "B1–Ti(s)": [2.15, 2.39, 2.61], "B2–Si(s)": [2.0, 2.02, 2.06], "B2–Ti(s)": [2.3, 2.42]}, "bader_charge_e": -3.17, "bader_charges_e": {"B1": -1.56, "B2": -1.61}, "work_function_eV": {"clean": 4.68, "with_it": 4.77}, "d_band_centre_of_the_bonded_atoms_when_clean_eV": 1.1, "largest_move_of_a_slab_atom_Å": 1.22, "wavenumbers_cm-1": "134 337 389 489 649 730", "structure_Å": "B1 0.00 0.00 -0.18; B2 0.13 -2.59 -0.43; Ti(s) -0.76 -0.93 -1.96; Ti(s) 2.05 -1.43 -0.93; Ti(s) -0.72 2.16 -0.91; Si(s) 1.54 1.12 -0.30; Si(s) -2.04 0.10 0.10; Si(s) 0.35 -3.17 -2.40; Si(s) -1.82 -3.02 -0.52; Si(s) 1.58 -3.61 0.54"}}, "doubts": ["Some of these results are doubtful; see the notes after them."], "notes_on_the_results": {"doubts": ["B* moves an atom of the slab by 1.21 Å, so it doesn't simply lie on the face as that was cut.", "On a rigid slab the saddle has no imaginary mode, so its lowest one is left out of the rates.", "The top moves an atom of the slab by 1.22 Å, so it doesn't simply lie on the face as that was cut."]}, "run_times": ["a search for a fragment's poses with the learned potential PET-MAD (74 atoms): 122 s on 16 vCPUs (Intel Xeon).", "a search for a step's saddles with the learned potential PET-MAD (74 atoms): 1,085 s on 16 vCPUs (AMD EPYC).", "rev-vdW-DF2 search for a saddle and its ends in our DFT code, with the learned potential PET-MAD choosing the steps, 2 runs (74 atoms): 282 to 767 s each on 16 vCPUs (AMD EPYC, Intel Xeon).", "rev-vdW-DF2 relaxation of a slab in our DFT code (72 atoms): 25 s on 16 vCPUs (AMD EPYC).", "rev-vdW-DF2 single point on a slab in our DFT code, with a search for lower electronic states, 3 runs (72 to 74 atoms): 29 to 251 s each on 16 vCPUs (AMD EPYC).", "r²SCAN+rVV10 single point on a slab in our DFT code, with a search for lower electronic states, 2 runs (72 to 74 atoms): 75 to 90 s each on 16 vCPUs (AMD EPYC).", "optB88-vdW single point on a slab in our DFT code, with a search for lower electronic states, 2 runs (72 to 74 atoms): 30 to 35 s each on 16 vCPUs (AMD EPYC).", "RPBE single point on a slab in our DFT code, with a search for lower electronic states, 2 runs (72 to 74 atoms): 27 s each on 16 vCPUs (AMD EPYC).", "searches for saddles and their ends with a learned potential, and not DFT (74 atoms): 19 s on one shared H100.", "rev-vdW-DF2 force constants of an adsorbate by finite differences in our DFT code (74 atoms): 101 s on 16 vCPUs (AMD EPYC)."]}